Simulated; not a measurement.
{"formula": "CsLiPdF6", "space_group": "P312", "property": "effective masses", "method": {"name": "r²SCAN without spin–orbit coupling or phonons, as the bare bands' conductivity masses, averaged over each edge's carriers at 300 K", "program": "The DFT code and BoltzTraP2 26.3.1"}, "notes": ["A carrier's mass is the harmonic mean over directions.", "The distance to the next band is the least at one k-point, among the states within 0.1 eV of the edge.", "Coordinates of k are in the reciprocal axes of the conventional cell.", "The remaining notes are on the crystal's structure and ground state.", "In our tests on compounds of Rh, Ir, Pd, Pt or Au with oxygen or a halogen, the gap in r²SCAN was typically 30 to 50% narrower than HSE06's, which may itself be too wide."], "caution": "Some of these results are doubtful; see the notes after them.", "structure": {"cell": {"a": 5.223, "c": 6.645}, "sites": [["Cs", "1a", 0, 0, 0], ["Li", "1d", "1/3", "2/3", 0.5], ["Pd", "1f", "2/3", "1/3", 0.5], ["F", "6l", 0.3745, 0.0193, 0.6626]], "relaxed_in": "r²SCAN", "starting_structure": "a calculated one from the Alexandria database"}, "values": {"electron_mass_mₑ": 14, "electron_masses_by_direction_mₑ": {"in the ab plane": 12, "along c": 25}, "electron_density_of_states_mass_mₑ": 14, "effective_density_of_conduction_states_at_300_K_per_cm3": 1.3e+21, "conduction_bottom_at": "near k = (0.34, 0.33, 0.07)", "distance_to_the_next_conduction_band_eV": 0.01, "hole_mass_mₑ": 14, "hole_masses_by_direction_mₑ": {"in the ab plane": 13, "along c": 17}, "hole_density_of_states_mass_mₑ": 21, "effective_density_of_valence_states_at_300_K_per_cm3": 2.4e+21, "valence_top_at": "M", "distance_to_the_next_valence_band_eV": 0.01}, "ground_state": {"method": "r²SCAN", "program": "dft", "energy_above_hull_meV_per_atom": 31, "magnetic_order": "none"}, "notes_on_the_results": {"on_the_method": {"known_error": "We have no test on bands as narrow as its electrons' and holes', whose masses depend strongly on the functional, and whose real carriers often hop as small polarons."}}, "run_times": {"this_property": ["r²SCAN single point with band energies, 3 runs (9 atoms, 81 k-points): from 8 s (bands at 1 k-point) to 17 s (bands at 55 k-points) on 4 vCPUs (Intel Xeon), summing to 37 s.", "r²SCAN single point with band energies, 2 runs (9 atoms, 81 k-points, bands at 320 k-points): 8 to 11 s each on 16 vCPUs.", "BoltzTraP2, band interpolation and Boltzmann transport (9 atoms, 5 bands, 84 irreducible k-points): 5 s on 4 vCPUs (Intel Xeon).", "Together these used 7.9 vCPU-minutes."]}}